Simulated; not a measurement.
{"property": "formation energy and charge levels of a defect in a 2D semiconductor or insulator", "host": "monolayer SnSe₂ (1T)", "formula": "SnSe2", "defect": "an adatom of C", "symbol": "C_ad", "series": ["Adatoms on monolayer SnSe₂, with what is put in changing", "Monolayers with C as an adatom, with the host changing"], "method": "Plane-wave PAW DFT in our DFT code, on a free-standing monolayer that repeats only in its plane, with no symmetry and no vibrations. r²SCAN+rVV10 made 128 rough relaxations in a cell of 36 sites at one k-point, from different sites, remade bonds, random moves and net spins, and from the lowest neutral shapes among 120 relaxations in a learned potential. The search had no starts from the learned potential PET-MAD. In 3,051 other cases its starts gave a neutral form over 0.1 eV (4% of a typical gap) below the other first starts' in 1.0%, and such a form of another defect in 2.4%. That test covered only neutral states. r²SCAN+rVV10 relaxed the lowest few at each charge in the main cell of 108 sites at Γ, and HSE06, which has no dispersion here, relaxed the lowest few of those, and each charge's shape at the next. r²SCAN+rVV10 also tried HSE06's lowest. rev-vdW-DF2 relaxed only r²SCAN+rVV10's lowest, or failing that HSE06's. Each of these three functionals has its own lattice, which is held. Forces were brought under 0.025 eV/Å. The charges from −2 to +2 were tried. The screened hybrid is a single point on HSE06's structure. It is r²SCAN with a share of exact exchange that follows the sheet's calculated screening, from 10% at short range to 100% at long range. Spin–orbit coupling is only in the values that name it, which are single points with any moment along the normal. Each listed charge's lowest state in the main cell was tested by our DFT code's search for lower electronic states. A charged cell is corrected to a lone defect by our own form of the dielectric-slab correction (after Komsa and others, Phys. Rev. X 4, 031044), with r²SCAN+rVV10's static polarisabilities and the far atoms' potentials.", "lab_check_and_known_error": "This kind missed its lab check for levels, sites and ionisation energies, and passed it for the type of doping. The levels were measured by tunnelling in Mo and W dichalcogenides on substrates, while these sheets are free, and are themselves uncertain by 0.1 to 0.35 eV. With spin–orbit shifts added, HSE06's one-electron levels missed 21 measured depths by 0.30 eV on average (14% of the gap, against a mark of 10%), mostly by being shallower, and ordered 87% of clearly different pairs rightly. Its charge transition levels missed 12 by 0.29 eV (15%), the screened hybrid's by 0.27 (14%), and both ordered only 55% rightly. HSE06 had the measured type of doping in 24 of 26 cases, and the site, shape or spin in 10 of 14, some of them measured on thicker crystals, and two hosts' ionisation energies missed by 3% on average. Before doubtful measurements were set aside those were 25 of 29, 10 of 15 and, for three hosts, 6%. No formation energy was checked against a measurement. In r²SCAN+rVV10, and mostly in Mo and W dichalcogenides, a cell about twice as large moved formation energies and levels by 0.02 eV on average (under 1% of the mean energy or gap), though a shallow carrier's can move by 0.2. In that functional VASP repeated 49 formation energies to 0.02 eV on average (0.7% of their mean size), and 99 levels to under 0.01 eV (0.3% of the gap). In 59 cases from across this kind, a search with three times the starts found an HSE06 state that was over 0.1 eV lower (4% of a typical gap) at 10 of 195 charges, by up to 0.85 eV, though at none in a Mo or W dichalcogenide.", "definitions": "A defect counts as named while its guests stay near their sites and no other atom leaves its own by most of a bond. Other defects of the same atoms, such as swaps, weren't searched in full. Charge transition levels are thermodynamic, between the lowest shapes and spins found at each charge, and include the weakly screened energy of charging a sheet in vacuum. Of the band gaps, only the screened hybrid's and G₀W₀'s have that energy too, so a level just beyond another method's edge (a negative depth) can be inside a free sheet's gap. The screened hybrid's depths can be a few tenths of an eV too large, as its gap is mostly wider than G₀W₀'s and lacks spin–orbit coupling. A substrate or a dielectric would narrow the gap, and make donors and acceptors shallower. A carrier spreads over the cell if its mean weight on the outer half of the atoms is over 60% of that on all. A charge that is only such a carrier isn't counted, and a method that doesn't hold a charge has no value for its levels. A defect that is positive at mid-gap acts as a donor, and one that is negative as an acceptor, while a neutral one may still be a deep trap. There two charges are given where a level lies within 0.1 eV, and a neutral defect's spread carrier counts as given up. The screening length is 2π times the in-plane polarisability. One-electron levels are Kohn–Sham eigenvalues above that method's valence band, aligned by the far atoms with no charge correction. They're among the ten bands on either side of the last filled one, less those that spread over the cell. Without spin or spin–orbit coupling each holds two electrons. HSE06's solid reservoirs have r²SCAN+rVV10's cells, which are scaled to its own minimum unless they hold layers, chains or molecules. In a limit that is rich in one of the host's elements, the monolayer sets the other's, and no further compound is considered. A method in which the monolayer is unstable against its elements has no such limits. Heights count from the bent sheet, and nearest atoms are in Å from the defect's middle, with z along the normal. Moments are Hirshfeld's. A small v is a vacancy.", "notes": ["In HSE06 and r²SCAN+rVV10 neutral C_ad is metastable, since the same atoms are lower as another defect, which is described at the end. No barrier between them was calculated, and no other neutral value is of that form.", "At the charge +2 the atoms ended as another defect than HSE06's, or didn't settle, in r²SCAN+rVV10, rev-vdW-DF2 and r²SCAN+rVV10 with spin–orbit coupling, so those values are left out.", "In HSE06 the level to the charge -2 lies well inside the conduction band, and isn't listed.", "The charge +3 wasn't tried, and may be stable too.", "In the screened hybrid the charge -1 is stable over less than 0.15 eV, which is within the method's error."], "host_values": {"lattice_constants_Å": {"r²SCAN+rVV10": [3.815], "rev-vdW-DF2": [3.848]}, "band_gap_eV": {"r²SCAN+rVV10": 1.1, "rev-vdW-DF2": 0.71, "r²SCAN+rVV10 with spin–orbit coupling": 1.08}, "valence_band_from_the_vacuum_eV": {"r²SCAN+rVV10": -6.34, "rev-vdW-DF2": -6.17, "r²SCAN+rVV10 with spin–orbit coupling": -6.29}, "static_screening_length_in_r²SCAN+rVV10_Å": 57.8, "carriers_trapped_by_the_perfect_sheet": {"about": "In the same cells and methods, the sheet with no defect was searched for a pair of holes or of electrons that traps itself, from joined atoms and broken bonds, and in HSE06 for a single carrier, from a few distortions. A positive depth means that they are lower trapped than in the band, and a negative one that the state is metastable. No barrier to trapping was calculated, and none of this was checked against a measurement.", "states": [{"carriers": "two holes", "transition": "(+2/0)", "above_the_valence_band_eV": {"r²SCAN+rVV10": -0.44}}]}, "formation_energy_eV_per_formula_unit": {"r²SCAN+rVV10": -1.11, "rev-vdW-DF2": -0.81}}, "formation_energy_when_neutral_eV": {"caution": "Some of these results are doubtful; see the notes after them.", "from graphite": {"r²SCAN+rVV10": 4.49, "rev-vdW-DF2": 3.98}, "notes_on_the_results": {"caution": ["The defect overlaps its images, so this value depends on the cell's size. In r²SCAN+rVV10 it moves by +0.13 eV from Γ to the zone's boundary. At the charge 0 the same atoms were 1.1 eV lower as another defect, in HSE06, which isn't counted."]}}, "energy_released_as_the_free_neutral_atom_joins_the_sheet_eV": {"r²SCAN+rVV10": 3.22, "rev-vdW-DF2": 3.84}, "agreement_of_the_methods": "HSE06, r²SCAN+rVV10 and rev-vdW-DF2 agree on the sign of the formation energy from the elements, and span 0.66 eV, or 14% of the largest. HSE06 and screened hybrid agree on its charge at mid-gap. From the vacuum, the 2 functionals' (+2/+1) levels span 0.00 eV, or 0% of HSE06's gap. From the vacuum, the 4 functionals' (+1/0) levels span 0.35 eV, or 23% of HSE06's gap. From the vacuum, the 3 functionals' (0/-1) levels span 0.13 eV, or 9% of HSE06's gap. From the vacuum, the 2 functionals' (+2/0) levels span 0.11 eV, or 7% of HSE06's gap.", "states": [{"charge": 2, "method": "HSE06", "net_spin_μB": 0, "structure": "One C lies 1.38 Å from the sheet's middle plane, bridging two atoms, with 2 Se at 1.82 Å and 1 Sn at 2.14 Å. Of the host's atoms, these have drawn apart: Se–Sn from 2.70 to 3.33 Å, Se–Sn from 2.70 to 3.35 Å, Se–Sn from 2.70 to 3.40 Å and Se–Sn from 2.70 to 3.78 Å. The sheet bends by 0.2 Å across the cell.", "Bader_charges_e": ["C -0.83"], "charge_correction_eV": 2.21, "nearest_atoms": ["C 0.00 0.00 1.26", "Se 0.28 1.64 1.98", "Se -1.06 -1.32 1.92", "Sn 0.98 -0.35 -0.62", "Se 2.82 -1.35 1.34", "Se -1.16 0.91 -1.75", "Sn -3.21 -0.12 -0.34", "Sn -1.19 3.09 -0.15", "Se -3.11 1.94 1.35", "Sn -1.04 -3.59 0.09", "Se 0.78 -2.62 -1.70"], "next_states_found": [{"net_spin_μB": 2, "structure": "One C lies 0.51 Å beyond the sheet's outer plane of atoms, in line with a site of Se on the sheet's far side along the normal, with 3 Se at 1.87 (×2) and 1.89 Å. Of the host's atoms, these have drawn apart: Se–Sn from 2.70 to 3.32 Å, Se–Sn from 2.70 to 3.63 Å and Se–Sn from 2.70 to 3.64 Å. The sheet bends by 0.1 Å across the cell."}]}, {"charge": 1, "method": "HSE06", "net_spin_μB": 1, "structure": "One C lies 0.48 Å beyond the sheet's outer plane of atoms, in line with a site of Se on the sheet's far side along the normal, with 3 Se at 1.88 (×2) and 1.91 Å. Of the host's atoms, these have drawn apart: Se–Sn from 2.70 to 3.56 Å (×2). The sheet bends by 0.2 Å across the cell.", "largest_moments_μB": ["C 0.46", "Se 0.08"], "Bader_charges_e": ["C -0.67"], "charge_correction_eV": 0.57, "nearest_atoms": ["C 0.00 0.00 2.10", "Se 0.00 -1.86 1.88", "Se -1.61 0.93 1.88", "Se 1.65 0.95 1.87", "Sn -1.96 -1.14 -0.05", "Sn 2.07 -1.16 0.05", "Sn 0.04 2.37 0.05", "Se 0.04 0.02 -1.36"], "next_states_found": [{"net_spin_μB": 1, "structure": "One C lies 0.45 Å beyond the sheet's outer plane of atoms, in line with a site of Se on the sheet's far side along the normal, with 3 Se at 1.89 Å. Of the host's atoms, these have drawn apart: Se–Sn from 2.70 to 3.38 Å and Se–Sn from 2.70 to 3.42 Å (×2)."}, {"net_spin_μB": 1, "structure": "One C lies 0.12 Å beyond the sheet's outer plane of atoms, with 1 Se at 1.70 Å and 1 Sn at 2.21 Å. Of the host's atoms, these have drawn apart: Se–Sn from 2.70 to 3.67 Å and Se–Sn from 2.70 to 3.72 Å. The sheet bends by 0.2 Å across the cell."}]}, {"charge": 0, "method": "HSE06", "net_spin_μB": 0, "structure": "One C lies 0.07 Å beyond the sheet's outer plane of atoms, with 1 Se at 1.73 Å and 1 Sn at 2.20 Å. Of the host's atoms, these have drawn apart: Se–Sn from 2.70 to 3.47 Å and Se–Sn from 2.70 to 3.53 Å. The sheet bends by 0.2 Å across the cell.", "Bader_charges_e": ["C -0.73"], "nearest_atoms": ["C 0.00 0.00 1.67", "Se -0.68 -1.51 2.19", "Sn 1.63 0.15 0.20", "Se 1.66 2.50 1.63", "Se -2.25 2.19 1.46", "Sn -2.44 0.21 -0.34", "Se -0.31 1.20 -1.54", "Sn -0.27 -3.39 0.22", "Se 3.57 -1.02 1.76", "Sn -0.29 3.41 0.01", "Se 1.57 -2.13 -1.26"], "next_states_found": [{"net_spin_μB": 0, "structure": "One C lies 0.51 Å beyond the sheet's outer plane of atoms, in line with a site of Se on the sheet's far side along the normal, with 3 Se at 1.84 (×2) and 1.92 Å. Of the host's atoms, these have drawn apart: Se–Sn from 2.70 to 3.77 Å (×2). The sheet bends by 0.2 Å across the cell."}, {"net_spin_μB": 2, "structure": "One C lies 0.48 Å beyond the sheet's outer plane of atoms, in line with a site of Se on the sheet's far side along the normal, with 3 Se at 1.88 (×2) and 1.92 Å. Of the host's atoms, these have drawn apart: Se–Sn from 2.70 to 3.57 Å (×2). The sheet bends by 0.2 Å across the cell."}]}, {"charge": -1, "method": "HSE06", "net_spin_μB": 1, "structure": "One C lies 0.53 Å beyond the sheet's outer plane of atoms, with 1 Se at 1.77 Å and 1 Sn at 2.18 Å. Of the host's atoms, these have drawn apart: Se–Sn from 2.70 to 3.35 Å. The sheet bends by 0.2 Å across the cell.", "largest_moments_μB": ["C 0.25", "Sn 0.07", "Sn 0.07", "Se 0.06", "Se 0.06", "Se 0.05"], "Bader_charges_e": ["C -0.67"], "charge_correction_eV": 0.55, "nearest_atoms": ["C 0.00 0.00 2.29", "Se 1.52 -0.88 2.07", "Sn -1.03 0.59 0.46", "Se -3.07 -0.65 1.85", "Se -0.97 2.98 1.85", "Sn 3.01 0.50 0.04", "Sn 1.07 -2.85 0.04", "Se 0.94 1.58 -1.25", "Se -0.90 -1.60 -1.25", "Se -0.88 -3.94 1.70", "Se 2.97 2.73 1.70"]}], "lowest_neutral_shapes_of_the_search": [{"method": "r²SCAN+rVV10, roughly, in the small cell", "above_the_lowest_eV": 0.0, "net_spin_μB": 0, "structure": "One C lies 1.54 Å from the sheet's middle plane, with 1 Se at 1.75 Å and 1 Sn at 2.21 Å. Of the host's atoms, these have drawn apart: Se–Sn from 2.71 to 3.46 Å and Se–Sn from 2.71 to 3.58 Å."}, {"method": "r²SCAN+rVV10, roughly, in the small cell", "above_the_lowest_eV": 0.4, "net_spin_μB": 2, "structure": "One C lies 0.45 Å beyond the sheet's outer plane of atoms, in line with a site of Se on the sheet's far side along the normal, with 3 Se at 1.90, 1.94 and 1.96 Å. Of the host's atoms, these have drawn apart: Se–Sn from 2.71 to 3.42 Å."}, {"method": "r²SCAN+rVV10, roughly, in the small cell", "above_the_lowest_eV": 0.4, "net_spin_μB": 0, "structure": "One C lies 0.50 Å beyond the sheet's outer plane of atoms, in line with a site of Se on the sheet's far side along the normal, with 3 Se at 1.85 (×2) and 1.93 Å. Of the host's atoms, these have drawn apart: Se–Sn from 2.71 to 3.65 Å (×2)."}, {"method": "r²SCAN+rVV10, roughly, in the small cell", "above_the_lowest_eV": 0.58, "net_spin_μB": 0, "structure": "One C lies 0.93 Å beyond the sheet's outer plane of atoms, bridging two atoms, with 2 Se at 1.72 and 1.75 Å. Of the host's atoms, these have drawn apart: Se–Sn from 2.71 to 3.29 Å, Se–Sn from 2.71 to 3.71 Å, Se–Sn from 2.71 to 3.88 Å and Se–Sn from 2.71 to 4.00 Å. The sheet bends by 0.3 Å across the cell."}], "the_same_neutral_atoms_as_another_defect": {"lower_by_eV": {"r²SCAN+rVV10": 1.06}, "method": "HSE06", "net_spin_μB": 0, "structure": "One Se lies 1.14 Å outwards and 0.42 Å sideways from a site of Se, with 1 C at 1.72 Å. From it, that site's other neighbours are 3 Sn at 3.55 (×2) and 3.70 Å. One C lies 0.37 Å inwards and 0.45 Å sideways from a site of Se, with 1 Se at 1.72 Å and 2 Sn at 2.25 Å."}, "run_times": ["r²SCAN+rVV10 single point in our DFT code (36 atoms): 18 s on 4 vCPUs (AMD EPYC).", "r²SCAN+rVV10 rough relaxations of the search, up to eight in turn, in our DFT code, 28 runs (37 atoms): 78 to 1,772 s each on 4 vCPUs (AMD EPYC 9755).", "relaxations with a learned potential, and not DFT (37 atoms): 4 s on one shared H100.", "r²SCAN+rVV10 single point in our DFT code, 7 runs (108 to 109 atoms): 45 to 199 s each on 16 vCPUs (AMD EPYC, AMD EPYC 9755).", "r²SCAN+rVV10 relaxation in our DFT code, 20 runs (109 atoms): 160 to 815 s each on 16 vCPUs (AMD EPYC 9755, Intel Xeon 6975P-C).", "HSE06 single point in our DFT code (108 atoms): 14 s on one H200.", "HSE06 relaxation in our DFT code, 20 runs (109 atoms): 14 to 36 s each on one H100.", "r²SCAN+rVV10 search for a lower electronic state in our DFT code, 6 runs (109 atoms): 417 to 791 s each on 16 vCPUs (AMD EPYC 9755).", "HSE06 search for a lower electronic state in our DFT code, 7 runs (109 atoms): 35 to 49 s each on one H100.", "screened hybrid single point in our DFT code (108 atoms): 36 s on one H200.", "screened hybrid single point with a search for a lower electronic state in our DFT code, 5 runs (109 atoms): 53 to 134 s each on one H100.", "rev-vdW-DF2 single point in our DFT code (108 atoms): 47 s on 16 vCPUs (AMD EPYC).", "rev-vdW-DF2 relaxation with a search for a lower electronic state in our DFT code, 5 runs (109 atoms): 157 to 461 s each on 16 vCPUs (AMD EPYC 9755, Intel Xeon 6975P-C).", "r²SCAN+rVV10 spin–orbit single point in our DFT code (108 atoms): 14 s on one H200.", "r²SCAN+rVV10 spin–orbit single point with a search for a lower electronic state in our DFT code, 5 runs (109 atoms): 14 to 75 s each on one H100."]}